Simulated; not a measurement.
{"formula": "ZnGeF6", "space_group": "Fm-3m", "property": "effective masses", "method": {"name": "r²SCAN without spin–orbit coupling or phonons, as the bare bands' conductivity masses, averaged over each edge's carriers at 300 K", "program": "The DFT code and BoltzTraP2 26.3.1", "known_error": "In our tests against HSE06 with spin–orbit coupling, r²SCAN's mean masses were 8% off for the electrons of 12 semiconductors and 13% off for the holes of nine, which were mostly too light."}, "notes": ["The distance to the next band is the least at one k-point, among the states within 0.1 eV of the edge.", "The remaining notes are on the crystal's structure and ground state.", "The gap of a halide in r²SCAN is typically 25 to 35% too narrow, by our tests."], "caution": "The crystal's structure or ground state is in some doubt; see the notes after the results.", "values": {"electron_mass_mₑ": 0.45, "electron_density_of_states_mass_mₑ": 0.45, "effective_density_of_conduction_states_at_300_K_per_cm3": 7.5e+18, "conduction_bottom_at": "Γ", "distance_to_the_next_conduction_band_eV": "over 5", "hole_mass_mₑ": 2.0, "hole_density_of_states_mass_mₑ": 11, "effective_density_of_valence_states_at_300_K_per_cm3": 9.3e+20, "valence_top_at": "Γ", "distance_to_the_next_valence_band_eV": 0.0}, "structure": {"cell": {"a": 7.608}, "sites": [["Zn", "4a", 0, 0, 0], ["Ge", "4b", 0.5, 0.5, 0.5], ["F", "24e", 0.2639, 0, 0]], "relaxed_in": "r²SCAN", "starting_structure": "a calculated one from the Open Quantum Materials Database"}, "ground_state": {"method": "r²SCAN", "program": "dft", "energy_above_hull_meV_per_atom": 28, "magnetic_order": "none"}, "notes_on_the_results": {"notes": ["Electrons, whose edge lies at Γ: 0.45 mₑ in all directions. Their density-of-states mass, with all bands and valleys, is 0.45 mₑ. At the edge's own wavevector, the next band lies 5.32 eV higher. Among the states within 0.1 eV of the edge, that vertical distance falls to about 5.25 eV.", "Two bands meet at the valence top.", "The remaining notes are on the crystal's structure and ground state.", "The crystal lies 28 meV per atom above another structure of this formula, one built by analogy with a form of ZnSnF₆, in space group R-3."]}, "run_times": {"this_property": ["r²SCAN single point with band energies, 5 runs (8 atoms, 5×5×5 k-mesh): from 6 s (bands at 29 k-points) to 12 s (bands at 162 k-points) on 4 vCPUs (AMD EPYC), summing to 43 s.", "r²SCAN single point with band energies, 2 runs (8 atoms, 5×5×5 k-mesh, bands at 320 k-points): 6 to 7 s each on 16 vCPUs (AMD EPYC).", "BoltzTraP2, band interpolation and Boltzmann transport (8 atoms, 6 bands, 320 irreducible k-points): 18 s on 4 vCPUs (AMD EPYC).", "Together these used 7.5 vCPU-minutes."]}}